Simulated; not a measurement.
{"formula": "PdSeO3", "space_group": "P2_1/m", "property": "Seebeck coefficient against doping and temperature", "of": {"carriers": "holes"}, "method": {"name": "Boltzmann equation at a constant relaxation time, on r²SCAN's bands with spin–orbit coupling and without rVV10", "program": "The DFT code and BoltzTraP2 26.3.1"}, "notes": ["BoltzTraP2 interpolated the bands from 299 k-points that symmetry leaves distinct, and misses further points near the edges by about 1 meV.", "Each mass is that of one parabolic band with as many holes and the same conductivity or Seebeck coefficient. Those are of the holes alone, and count the undoped crystal's own among them.", "The values without an axis are for grains of all orientations side by side. In so low a symmetry the axes are the conductivity's principal ones, which are found anew at each doping and temperature.", "While one sign of carrier conducts, the coefficient depends on how the relaxation time changes with energy, and not on its length. The second set of values has scattering in proportion to the density of states, which in doped crystals missed measurements by more, nearly always falling short, and sometimes had the wrong sign.", "Doping only moves the Fermi level in the static crystal's bands, which is crude at 10²¹ per cm³. Phonon drag and polarons are left out, and whether the crystal can be so doped or so heated isn't calculated.", "The remaining notes are on the crystal's structure and ground state.", "In our tests on compounds of Rh, Ir, Pd, Pt or Au with oxygen or a halogen, the gap in r²SCAN+rVV10 was typically 30 to 50% narrower than HSE06's, which may itself be too wide."], "caution": "Some of these results are doubtful; see the notes after them.", "structure": {"cell": {"a": 3.87, "b": 6.385, "c": 6.112, "beta": 96.4}, "sites": [["Pd", "2a", 0, 0, 0], ["Se", "2e", 0.4376, 0.25, 0.6696], ["O", "2e", 0.2926, 0.25, 0.9411], ["O", "4f", 0.2966, 0.5395, 0.2901]], "relaxed_in": "r²SCAN+rVV10", "starting_structure": "a measured one from the Crystallography Open Database"}, "values": {"net_doping_per_cm3": [1e+18, 1e+19, 1e+20, 1e+21], "seebeck_coefficient_microvolt_per_K": {"300 K": [626, 428, 236, 86], "600 K": [722, 524, 328, 150], "900 K": [730, 573, 376, 186]}, "seebeck_coefficient_with_scattering_by_density_of_states_microvolt_per_K": {"300 K": [567, 370, 182, 46], "600 K": [663, 465, 271, 107], "900 K": [697, 526, 330, 152]}, "seebeck_coefficient_by_axis_microvolt_per_K": {"best conducting": {"300 K": [632, 434, 243, 96], "600 K": [736, 538, 342, 164], "900 K": [779, 587, 390, 198]}, "second": {"300 K": [612, 414, 221, 67], "600 K": [691, 493, 296, 113], "900 K": [582, 533, 337, 145]}, "third": {"300 K": [616, 418, 225, 45], "600 K": [680, 481, 283, 82], "900 K": [578, 510, 313, 112]}}, "conductivity_over_relaxation_time_1e18_per_ohm_m_s": {"300 K": [0.013, 0.13, 1.2, 11], "600 K": [0.011, 0.11, 1.1, 10], "900 K": [0.011, 0.1, 1.0, 9.8]}, "conductivity_over_relaxation_time_by_axis_1e18_per_ohm_m_s": {"best conducting": {"300 K": [0.025, 0.25, 2.5, 24], "600 K": [0.025, 0.25, 2.4, 24], "900 K": [0.025, 0.24, 2.4, 24]}, "second": {"300 K": [0.0089, 0.088, 0.86, 6.4], "600 K": [0.0067, 0.067, 0.65, 5.2], "900 K": [0.0057, 0.051, 0.5, 4.2]}, "third": {"300 K": [0.004, 0.04, 0.39, 2.7], "600 K": [0.0029, 0.029, 0.28, 2.0], "900 K": [0.0023, 0.021, 0.2, 1.5]}}, "undoped_seebeck_coefficient_microvolt_per_K": {"900 K": 22}, "undoped_seebeck_coefficient_with_scattering_by_density_of_states_microvolt_per_K": {"900 K": 195}, "undoped_seebeck_coefficient_by_axis_microvolt_per_K": {"best conducting": {"900 K": 763}, "second": {"900 K": -571}, "third": {"900 K": -544}}, "undoped_conductivity_over_relaxation_time_1e18_per_ohm_m_s": {"900 K": 0.0031}, "undoped_conductivity_over_relaxation_time_by_axis_1e18_per_ohm_m_s": {"best conducting": {"900 K": 0.0041}, "second": {"900 K": 0.0038}, "third": {"900 K": 0.0014}}, "undoped_carriers_of_each_sign_per_cm3": {"900 K": 1.6e+17}, "fermi_level_below_the_valence_band_top_eV": {"300 K": [-0.12, -0.06, 0.0, 0.12], "600 K": [-0.3, -0.19, -0.06, 0.09], "900 K": [-0.51, -0.33, -0.15, 0.06]}, "conductivity_mass_in_electron_masses": {"300 K": [2.2, 2.2, 2.3, 2.5], "600 K": [2.5, 2.5, 2.5, 2.7], "900 K": [2.7, 2.7, 2.7, 2.9]}, "seebeck_mass_in_electron_masses": {"300 K": [2.8, 2.8, 2.8, 3.0], "600 K": [2.9, 2.9, 3.0, 3.1], "900 K": [2.9, 2.9, 2.9, 2.8]}, "highest_power_factor_over_relaxation_time_1e10_W_per_m_K2_s": {"300 K": 8.9, "600 K": 24, "900 K": 34}, "doping_at_that_power_factor_per_cm3": {"300 K": 4e+20, "600 K": 1e+21, "900 K": 1e+21}, "seebeck_coefficient_at_that_power_factor_microvolt_per_K": {"300 K": 129, "600 K": 150, "900 K": 186}, "gap_of_these_bands_eV": 1.34}, "ground_state": {"method": "r²SCAN+rVV10", "program": "dft", "energy_above_hull_meV_per_atom": 5, "magnetic_order": "none"}, "notes_on_the_results": {"notes": ["The undoped crystal's own electrons and holes change the coefficient by 10 μV/K or more up to 10¹⁸ per cm³ at 900 K, and the second set's often at heavier doping and lower temperature too. Those values hang on the gap, and on giving electrons and holes the same relaxation time. r²SCAN usually makes a gap too narrow. HSE06 gives these bands a gap of 2.80 eV.", "The bands have a gap of 1.34 eV, against a gap of 1.39 eV without spin–orbit coupling.", "Within 0.3 eV of their top, the valence bands have maxima at the zone-boundary point k = (0.5, 0, 0) (one valley). Here k is in the reciprocal axes of the conventional cell. Valleys with a barrier of under 15 meV between them count as one.", "The undoped values hang on the gap, and the coefficient above all on the assumption that electrons and holes have the same relaxation time. At 300 and 600 K the gap is too wide for the sums to give them.", "The highest power factor is sought among the dopings of 10¹⁷ to 10²¹ per cm³ that give the coefficient the carriers' own sign, and leave the Fermi level within 0.5 eV of the gap. At 600 and 900 K it is still rising at one of those limits."], "on_the_method": {"known_error": "In our only tests with gaps over 1 eV in r²SCAN, on three oxides and TiCoSb, whose gaps reach 2.2 eV, it fell short of all 14 measured coefficients, typically by a third."}}, "run_times": {"this_property": ["r²SCAN single point, 2 runs (10 atoms): 4 s (60 k-points) and 9 s (240 k-points) on 4 vCPUs (Intel Xeon 6975P-C).", "r²SCAN single point with band energies, 3 runs (10 atoms, 60 k-points): from 6 s (bands at 29 k-points) to 31 s (bands at 144 k-points) on 4 vCPUs (Intel Xeon), summing to 49 s.", "r²SCAN+SOC single point with band energies, 2 runs (10 atoms, 60 k-points): 17 s (bands at 82 k-points) and 33 s (bands at 257 k-points) on 16 vCPUs (AMD EPYC).", "BoltzTraP2, band interpolation and Boltzmann transport (10 atoms, 7 bands, 299 irreducible k-points): 3 s on 4 vCPUs (Intel Xeon).", "BoltzTraP2, band interpolation and search for valleys (10 atoms, 7 bands, 299 irreducible k-points): 2 s on 4 vCPUs (Intel Xeon).", "Together these used 18 vCPU-minutes."]}}